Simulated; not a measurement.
{"material": "amorphous W₅₀N₃₉Si₁₁", "nominal_atomic_percent": {"N": 39.0, "Si": 11.0, "W": 50.0}, "how_its_cells_were_made": "The learned potential PET-MAD-S 1.6 cooled 6 melts of about 100 atoms (starting temperature 3400 to 4000 K) at 75 to 87 K/ps, with its pressure corrected to DFT's, to 45% of their starting temperature, and then to 300 K in a few ps. VASP, in r²SCAN at one k-point, without spin, then relaxed each glass's atoms and volume at 0 K. Springs keep nitrogen atoms from pairing while a cell is hot, so a real melt might lose that nitrogen as gas. So fast a quench leaves more disorder than a real glass has, and the composition may really crystallise or unmix. A quench can leave far fewer Si–N bonds than a sputtered film has.", "cell": "Number 6 of 6. One cell's values scatter about the glass's.", "atoms_in_the_cell": {"N": 40, "Si": 11, "W": 51}, "structure": {"method": "A learned potential's quench, relaxed in r²SCAN by VASP.", "cubic_cell_side_angstrom": 11.048, "positions_angstrom": {"N": [[3.72, 9.49, 4.49], [3.55, 6.92, 2.05], [2.53, 5.35, 6.84], [1.36, 2.31, 8.65], [6.56, 0.18, 2.06], [10.48, 3.9, 8.83], [3.07, 1.93, 0.12], [1.36, 6.51, 4.41], [8.64, 1.68, 0.45], [10.08, 2.19, 6.91], [2.03, 0.37, 2.62], [0.45, 3.26, 0.53], [5.34, 9.76, 8.31], [7.96, 10.59, 7.39], [0.6, 10.13, 7.44], [0.71, 0.28, 10.92], [4.93, 0.13, 6.14], [8.26, 0.33, 4.24], [0.91, 3.53, 4.78], [5.77, 8.82, 2.18], [10.35, 1.79, 2.81], [6.64, 9.57, 5.27], [1.24, 9.22, 4.11], [8.18, 7.68, 1.02], [9.04, 4.53, 2.6], [3.51, 2.36, 7.06], [2.96, 8.6, 7.13], [5.71, 7.49, 7.13], [3.14, 1.96, 4.12], [3.27, 0.23, 8.95], [0.48, 0.81, 4.95], [2.18, 3.68, 2.52], [0.59, 6.33, 8.81], [10.06, 5.73, 5.45], [6.0, 1.11, 10.42], [8.81, 5.78, 7.86], [8.7, 3.35, 4.98], [4.08, 10.12, 0.29], [6.64, 9.51, 10.7], [9.2, 5.93, 10.54]], "Si": [[6.57, 4.13, 10.86], [10.09, 9.64, 1.75], [9.04, 8.01, 3.72], [1.09, 6.43, 1.09], [6.27, 1.88, 2.61], [6.52, 3.36, 7.83], [7.55, 2.03, 10.19], [4.72, 7.12, 10.25], [5.7, 10.08, 0.95], [10.68, 2.16, 8.6], [2.58, 9.84, 3.16]], "W": [[0.66, 9.1, 10.75], [8.26, 1.66, 7.79], [4.98, 2.48, 0.46], [6.93, 7.07, 2.54], [6.57, 3.2, 5.16], [6.82, 5.78, 7.27], [10.93, 4.82, 10.67], [8.63, 9.16, 10.68], [0.3, 7.73, 2.9], [3.22, 2.25, 9.01], [7.23, 6.44, 10.77], [1.37, 10.96, 9.01], [7.17, 9.71, 3.35], [1.5, 4.46, 8.36], [3.92, 6.67, 7.71], [4.32, 4.23, 6.91], [9.67, 1.54, 5.01], [0.25, 10.12, 5.54], [4.17, 3.32, 3.05], [0.82, 5.02, 5.77], [6.86, 7.56, 5.31], [9.73, 7.34, 9.08], [6.93, 10.8, 9.15], [9.2, 7.24, 6.44], [9.69, 3.18, 1.39], [3.63, 9.32, 9.34], [8.34, 5.31, 4.35], [6.88, 4.32, 2.25], [9.76, 9.8, 8.14], [2.45, 3.88, 0.54], [4.74, 9.18, 6.27], [2.98, 8.46, 0.92], [4.35, 1.79, 5.52], [9.85, 0.39, 10.37], [1.2, 2.16, 3.53], [5.29, 5.34, 4.4], [9.55, 6.29, 1.63], [9.38, 4.15, 6.74], [8.85, 0.6, 2.14], [6.46, 8.18, 8.94], [1.26, 8.23, 8.17], [2.4, 8.01, 5.26], [2.57, 5.6, 3.12], [4.75, 5.57, 1.17], [4.52, 7.79, 3.53], [6.87, 0.53, 5.85], [2.27, 6.53, 10.0], [8.79, 9.8, 5.62], [8.45, 4.33, 9.32], [2.37, 0.12, 0.82], [4.37, 4.58, 9.6]]}}, "density": {"method": "The volume that VASP's r²SCAN gave after the learned potential's quench.", "known_error": "Against 31 measured amorphous metals it was 3% high on average, and its root-mean-square error in a change was 9%.", "g_per_cm3": 12.6}, "resistivity": {"method": "Calculated by the Kubo–Greenwood formula, in r²SCAN without spin, by our plane-wave PAW DFT code, at 500 eV on a shifted 3×3×3 mesh. The formula's delta function is broadened to a half-width of 0.1 eV at 1/e of its height. The conductivity is averaged over the axes. The structure is VASP's relaxed one, with no thermal motion, so the temperature enters only by the Fermi function. Spin–orbit coupling, localisation beyond the cell, and a real sample's impurities, voids and surfaces are left out.", "known_error": "It narrowly missed our bar on 93 measured amorphous metals with under 40% of Mn, Fe and Co. It was about 10% low on average, and the root-mean-square error of the logarithm was 26% (32% among films), against 53% for one constant. By a split made afterwards, the 71 that are based on transition metals give 21% against 28%, with 83% of clearly different pairs in the right order, where our bar is 85%. All ten that measure over 300 µΩ cm came out at 0.4 to 0.7 of that. Only one of the 93 held nitrogen, and none was a boride or phosphide of an early transition metal.", "cautions": ["Some of these results are doubtful; see the notes after them."], "at_300_k_microohm_cm": 427.0, "at_other_broadenings_microohm_cm": {"0.05 eV": 614.0, "0.2 eV": 345.0, "0.4 eV": 277.0}, "notes_on_the_results": {"cautions": ["In this cell, the program found no broadening at which the conductivity is level at 300 K.", "Halving or doubling the broadening changes it by over a fifth, so it isn't converged.", "The ten checked alloys that were calculated at over 200 µΩ cm came out at 0.5 to 1.4 of their measured values, and mostly too low."]}}, "density_of_states": {"method": "Our sums over the same levels, in r²SCAN without spin, by our plane-wave PAW DFT code, each broadened by exp(−x²/s²) with s = 0.15 eV, and counting both spins.", "known_error": "It wasn't checked against measurements. A measured Sommerfeld coefficient is larger than the bare one, by the electrons' coupling to vibrations and spins.", "at_the_fermi_level_per_ev_and_atom": 0.32}, "run_times": ["r²SCAN ground state and Kubo–Greenwood sums in our DFT code (102 atoms): 149 s on 16 vCPUs (AMD EPYC)."]}